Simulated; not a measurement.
{"formula": "CeAg3Br8", "space_group": "R-3m", "property": "band gap", "method": {"name": "HSE06, without phonons or spin–orbit coupling", "program": "dft", "known_error": "In our tests HSE06 and r²SCAN disagreed on which magnets are half-metals, as on Co₂MnSi and Co₂FeSi, and we have no test of one spin's gap against measurement."}, "notes": ["HSE06 exaggerates a metal's splitting of the spins, and can make a half-metal of one that really has no such gap, or no moments.", "The calculation keeps the crystal's symmetry, so it could miss a gap that needs orbitals or charges to order, or atoms to pair.", "The remaining notes are on the crystal's structure and ground state.", "r²SCAN leaves the 4f electron of trivalent Ce at the Fermi level, which can make an insulator a metal. A partly filled 4f shell has several states in r²SCAN, and a calculation can end in one that is up to 0.1 eV per atom above the lowest.", "Without a U, r²SCAN+rVV10 can turn an insulating oxide or halide with moments into a metal.", "r²SCAN+rVV10 can give a metal moments that are too large, or that the real one lacks, and can choose the wrong order."], "values": {"band_gap_eV": 0.0, "gap_of_one_spin_eV": 1.6, "sizes_of_the_largest_moments_within_atomic_spheres_μB": {"Br": 0.18, "Ag": 0.12}}, "structure": {"cell": {"a": 7.982, "c": 18.849}, "sites": [["Ag", "9d", 0.5, 0, 0.5], ["Ce", "3b", 0, 0, 0.5], ["Br", "6c", 0, 0, 0.24], ["Br", "18h", 0.1621, 0.8379, 0.5895]], "relaxed_in": "r²SCAN+rVV10", "starting_structure": "a calculated one from the Alexandria database"}, "ground_state": {"method": "r²SCAN+rVV10", "program": "dft", "energy_above_hull_meV_per_atom": 22, "band_gap_eV": 0.0, "magnetic_order": "ferromagnetic", "kind_of_order_is_decided_in_this_method": false}, "notes_on_the_results": {"notes": ["It is a half-metal in HSE06: the majority spin has a gap of 1.60 eV, with the Fermi level about 0.4 eV above the gap's lower edge.", "In r²SCAN+rVV10 it is a half-metal too.", "The remaining notes are on the crystal's structure and ground state.", "The crystal's relaxation began in space group C2/m with 12 atoms in the primitive cell, and ended within 0.03 Å of the higher symmetry of space group R-3m.", "The ground state's Fermi level lies about 0.1 eV below a gap of about 0.4 eV, with 1 hole between them for every 12 atoms."]}, "run_times": {"this_property": ["HSE06 single point with band energies (12 atoms, 48 k-points, bands at 10 k-points, spin-polarised): 12 min on 16 vCPUs (Intel Xeon).", "PBEsol+U single point (12 atoms, 2×2×2 k-mesh, spin-polarised): 21 s on 4 vCPUs (Intel Xeon).", "HSE06 single point (12 atoms, 48 k-points, spin-polarised): 3.8 min on 16 vCPUs (AMD EPYC).", "Together these used 4.2 vCPU-hours."]}}